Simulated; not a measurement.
{"formula": "Rb2NbPdS4", "space_group": "Fddd", "property": "band gap", "method": {"name": "HSE06, without phonons or spin–orbit coupling", "program": "dft", "known_error": "In our one test on a magnet of a 4d or 5d metal HSE06's gap was about 2 eV wider than the measured one, and in 44 magnetic insulators of 3d metals it missed by 0.7 eV on average."}, "notes": ["HSE06's band edges were sought on its k-mesh, at points where the ground state's bands lie at or near their edges, and where its own levels pointed to a narrower gap. So a place that symmetry doesn't fix is usually taken from those bands, and is only rough.", "Coordinates of k are in the reciprocal axes of the conventional cell.", "The remaining notes are on the crystal's structure and ground state.", "r²SCAN+rVV10 can choose the wrong magnetic order, or give one to a crystal that really has none."], "caution": "Some of these results are doubtful; see the notes after them.", "values": {"band_gap_eV": 1.06, "gap_type": "indirect", "valence_top_at": "near k = (0.54, 0, 1)", "conduction_bottom_at": "zone-boundary point k = (0, 0, 1)", "least_direct_gap_eV": 1.24, "least_direct_gap_at": "near k = (0.43, 1, 0)", "sizes_of_the_largest_moments_within_atomic_spheres_μB": {"Pd": 0.44}}, "structure": {"origin_choice": 2, "cell": {"a": 5.738, "b": 13.616, "c": 22.353}, "sites": [["Rb", "16g", 0.125, 0.125, 0.3014], ["Pd", "8a", 0.125, 0.125, 0.125], ["Nb", "8b", 0.125, 0.125, 0.625], ["S", "32h", 0.1112, 0.2718, 0.82]], "relaxed_in": "r²SCAN+rVV10", "starting_structure": "a calculated one from the Alexandria database"}, "ground_state": {"method": "r²SCAN+rVV10", "program": "dft", "energy_above_hull_meV_per_atom": 85, "band_gap_eV": 0.16, "magnetic_order": "antiferromagnetic"}, "notes_on_the_results": {"notes": ["HSE06 can hold up moments and open a false gap in a compound of a 4d or 5d metal that is really a metal, as many ruthenates and molybdates are.", "The remaining notes are on the crystal's structure and ground state.", "Calculated moments can open a gap as narrow as this crystal's in one that is really a metal, as r²SCAN's do in TaSe₂, though a real gap may also be wider."]}, "run_times": {"this_property": ["HSE06 single point with band energies, 3 runs (16 atoms, 24 k-points, spin-polarised): from 2.8 min (bands at 4 k-points) to 5.7 min (bands at 17 k-points) on 16 vCPUs (Intel Xeon), summing to 13 min."]}}